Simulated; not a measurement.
{"formula": "NaAgSnCl4", "space_group": "Imma", "property": "spin–orbit splittings at the band edges", "method": {"name": "r²SCAN with spin–orbit coupling", "program": "dft", "known_error": "In our tests on 11 semiconductors with no atom heavier than tellurium, r²SCAN's split-off energies were typically 5% under the measured ones (in Carrier and Wei, arXiv:cond-mat/0403409), while its gaps are usually too narrow, and its spin splittings have had only one test against measurement (Sakano et al., arXiv:1205.3005)."}, "notes": ["The bands, and so the gap, were made self-consistent with spin–orbit coupling, with no atom moved.", "The crystal has an inversion, which with time reversal keeps every level twofold, so no band's spins are split.", "Coordinates of k are in the reciprocal axes of the conventional cell.", "The remaining notes are on the crystal's structure and ground state.", "r²SCAN+rVV10 puts Cu's and Ag's filled d levels too high, so such a compound's gap is typically 1 to 2 eV too narrow, and can close."], "structure": {"cell": {"a": 7.913, "b": 8.373, "c": 11.255}, "sites": [["Na", "4c", 0.25, 0.25, 0.25], ["Ag", "4e", 0, 0.25, 0.6527], ["Sn", "4a", 0, 0, 0], ["Cl", "8h", 0, 0.0216, 0.2491], ["Cl", "8i", 0.2461, 0.25, 0.001]], "relaxed_in": "r²SCAN+rVV10", "starting_structure": "a calculated one from the Alexandria database"}, "values": {"r²SCAN_gap_without_the_coupling_eV": 2.94, "r²SCAN_gap_with_the_coupling_eV": 2.89, "valence_top_at": "near k = (0.08, 0.08, 1)", "conduction_bottom_at": "zone-boundary point k = (0.5, 0, 0.5)", "valence_spin_splitting_meV": 0, "valence_spin_splitting_coefficient_α_eV_Å": 0, "conduction_spin_splitting_meV": 0, "conduction_spin_splitting_coefficient_α_eV_Å": 0}, "ground_state": {"method": "r²SCAN+rVV10", "program": "dft", "energy_above_hull_meV_per_atom": 62, "magnetic_order": "none"}, "notes_on_the_results": {"notes": ["Without the coupling, neither edge is a threefold level that lies clear of the other bands, so no split-off energy is given."]}, "run_times": {"this_property": ["r²SCAN single point, 2 runs (14 atoms): 11 s (3×3×3 k-mesh) and 20 s (5×5×5 k-mesh) on 4 vCPUs (Intel Xeon).", "r²SCAN single point with band energies, 3 runs (14 atoms, 3×3×3 k-mesh): from 10 s (bands at 44 k-points) to 13 s (bands at 43 k-points) on 16 vCPUs, summing to 34 s.", "r²SCAN+SOC single point with band energies (14 atoms, 3×3×3 k-mesh, with a search for the band edges over many further k-points): 11 s on 16 vCPUs (Intel Xeon).", "Together these used 14 vCPU-minutes."]}}